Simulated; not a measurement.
{"material": "Pt₅Ga₃ on 4H-SiC(000-1)", "family": "contacts to silicon carbide", "design": {"semiconductor": "4H-SiC", "face": "(000-1)", "contact": "Pt5Ga3"}, "name": "Pt₅Ga₃ on 4H-SiC(000-1)", "semiconductor": "4H-SiC", "semiconductor_face": "(000-1)", "contact": "Pt5Ga3", "contact_structure": "relaxed from COD 1523253", "contact_space_group": "Cmmm", "spin": "none, so any magnetic order is left out", "terminating_element": null, "segregated_element": null, "method": "Periodic cells of alternating semiconductor and contact, each with two interfaces and its own orientation of the contact, which takes the strain. The learned potential PET-MAD chose each cell's endings and arrangement. Our DFT code then relaxed all but the semiconductor's middle in r²SCAN (PAW, 480 eV). A barrier joins r²SCAN's Fermi level to the bulk's HSE06 band edges through the electrostatic potential in that middle, with spin–orbit coupling in the valence edge. It is the named face's, and the interface energy is the mean of that face's and the opposite one's. The interface energy is against the bulk semiconductor and the strained contact, whose strain energy is the learned potential's, at the chemical potentials given, which are in the middle of any range that is left free, and against the pure element for any added atoms. That with no reservoir has each cell at the potentials that favour it least, of those that the two crystals allow. A relaxation has settled once its forces are under 0.12 eV/Å and the next step promises under 0.03 eV, or once they are under 0.35 eV/Å and two steps have gained under 0.03 eV.", "check_against_measurements": {"summary": "This method failed its comparison with measurements on such contacts. Against 8 published barriers of cleanly laid or reacted contacts on bare 6H-SiC, it was 0.39 eV off (root mean square), and 0.18 eV too high on average. Seven more, on oxygen-covered 3C-SiC, were 0.71 eV too low. Over all 15, the difference between two contacts was 0.51 eV off, which is worse than the 0.41 eV of predicting none, and had the right sign in only 12 of 23 pairs that differ by 0.2 eV or more. Most compounds, and interface energies, are unchecked. The calculated gaps are 0.11 to 0.14 eV under the measured ones in Hara's thesis (Kyoto University). So these values are this method's, and aren't known to be a real contact's.", "properties": {}}, "notes": ["on this polar face the barrier is rough, as the potential's slope in the semiconductor's middle is followed in a straight line to the face", "every interface is clean and at 0 K; the search lets the outer 3 to 4 Å of each crystal mix, which for a reactive metal can take up most or all of the contact, as that may be only 11 Å thick", "the search is short and can miss the lowest arrangement, and the barriers have no image lowering or band bending", "the k-mesh is shifted to leave out the zone's centre, so states at a band's very edge aren't sampled; a negative barrier means that the Fermi level lies in the band, and its size is rough", "VASP supplied the band edges' small steps from the k-mesh to the true extrema, and the spin–orbit shift", "the search could add or remove outer atoms, so the element that meets the contact needn't be the one that usually ends this face"], "electron_barrier_eV": 1.0, "hole_barrier_eV": 2.14, "hse06_band_gap_eV": 3.14, "interface_energy_J_per_m2": 0.81, "interface_energy_with_no_reservoir_J_per_m2": 1.56, "values_are": "means over the cells", "cells_without_a_result": 0, "barrier_standard_error_eV": 0.16, "barrier_standard_error_is": "from the 0.27 eV by which such a contact's cells usually scatter", "chemical_potentials_against_the_elements_eV": {"Si": -0.36, "C": -0.36, "Pt": -0.47, "Ga": -0.78}, "cells": [{"contact_face": "(010)", "contact_strains_percent": [2.8, -5.9], "area_angstrom2": 57.4, "formula": "C63Ga18Pt35Si71", "electron_barrier_eV": 1.04, "hole_barrier_eV": 2.1, "interface_energy_J_per_m2": 0.72, "rough_electron_barrier_at_the_opposite_face_eV": 1.82, "k_mesh": [4, 4, 1], "largest_force_eV_per_angstrom": 0.112, "relaxation_settled": true, "thickest_mixed_layer_angstrom": 0.7, "contact_atoms": 53, "contact_atoms_over_3.6_angstrom_from_the_semiconductors": 33, "structure_from_the_learned_potential": {"lattice_angstrom": [[6.152, 5.327, 0.0], [-7.689, 2.664, 0.0], [-1.497, -1.08, 39.31]], "species": ["Ga", "Ga", "Pt", "Pt", "Pt", "Ga", "Ga", "Pt", "Si", "Ga", "Ga", "Pt", "Pt", "Pt", "Pt", "Pt", "Pt", "Si", "Si", "Si", "Si", "Si", "Si", "Si", "C", "C", "C", "C", "C", "C", "C", "Si", "Si", "Si", "Si", "Si", "Si", "Si", "C", "C", "C", "C", "C", "C", "C", "Si", "Si", "Si", "Si", "Si", "Si", "Si", "C", "C", "C", "C", "C", "C", "C", "Si", "Si", "Si", "Si", "Si", "Si", "Si", "C", "C", "C", "C", "C", "C", "C", "Si", "Si", "Si", "Si", "Si", "Si", "Si", "C", "C", "C", "C", "C", "C", "C", "Si", "Si", "Si", "Si", "Si", "Si", "Si", "C", "C", "C", "C", "C", "C", "C", "Si", "Si", "Si", "Si", "Si", "Si", "Si", "C", "C", "C", "C", "C", "C", "C", "Si", "Si", "Si", "Si", "Si", "Si", "Si", "C", "C", "C", "C", "C", "C", "C", "Si", "Si", "Si", "Si", "Si", "Si", "Si", "C", "C", "C", "C", "C", "C", "C", "Si", "Si", "Si", "Si", "Si", "Si", "Si", "Pt", "Pt", "Pt", "Pt", "Pt", "Pt", "Ga", "Ga", "Pt", "Pt", "Pt", "Ga", "Ga", "Ga", "Ga", "Pt", "Pt", "Pt", "Pt", "Pt", "Pt", "Ga", "Ga", "Pt", "Pt", "Pt", "Pt", "Ga", "Ga", "Ga", "Ga", "Pt", "Pt", "Pt", "Pt", "Pt", "Pt"], "cartesian_positions_angstrom": [[0.573, 3.891, -15.481], [-2.626, 1.039, -15.29], [3.152, 3.797, -15.249], [0.453, 7.246, -15.179], [0.116, 1.33, -15.208], [-4.206, 3.973, -15.218], [-1.992, 6.006, -14.762], [-1.842, 3.359, -14.803], [-5.9, 3.502, -13.207], [1.005, 5.888, -13.137], [-1.016, 1.928, -12.827], [3.35, 5.299, -12.804], [-3.52, 5.364, -12.763], [-1.557, 7.521, -12.747], [1.458, 3.093, -12.813], [-3.777, 2.649, -12.705], [-0.903, 4.581, -12.483], [3.098, 5.335, -10.454], [-3.09, 5.329, -10.437], [-4.553, 2.659, -10.45], [-1.531, 7.954, -10.421], [1.539, 2.706, -10.447], [-1.523, 2.717, -10.342], [-0.077, 5.281, -10.365], [-6.126, 3.559, -9.846], [1.513, 6.196, -9.83], [-1.526, 0.904, -9.782], [3.073, 3.568, -9.768], [-3.066, 3.565, -9.728], [-1.566, 6.21, -9.716], [0.018, 3.539, -9.686], [-6.143, 3.556, -7.917], [1.532, 6.213, -7.907], [-1.535, 0.893, -7.881], [3.074, 3.562, -7.883], [-3.074, 3.559, -7.855], [-1.549, 6.217, -7.852], [0.006, 3.547, -7.826], [-3.081, 1.773, -7.263], [0.003, 7.11, -7.27], [-4.618, 4.448, -7.257], [4.605, 4.448, -7.245], [0.008, 1.764, -7.249], [1.542, 4.45, -7.244], [-1.538, 4.441, -7.226], [0.003, 1.769, -5.354], [1.541, 4.447, -5.352], [-4.618, 4.443, -5.358], [4.611, 4.444, -5.353], [-3.079, 1.775, -5.361], [-1.539, 4.44, -5.344], [0.004, 7.107, -5.365], [-6.15, 3.55, -4.72], [3.075, 3.553, -4.719], [-3.081, 3.552, -4.722], [-1.536, 6.219, -4.722], [-1.54, 0.891, -4.721], [0.003, 3.55, -4.721], [1.537, 6.219, -4.721], [-6.152, 3.552, -2.832], [3.076, 3.552, -2.832], [-3.076, 3.552, -2.832], [-1.538, 6.215, -2.832], [-1.538, 0.888, -2.832], [0.0, 3.552, -2.832], [1.538, 6.215, -2.832], [-4.614, 2.664, -2.209], [-3.076, 5.327, -2.209], [-1.538, 2.664, -2.209], [0.0, 5.327, -2.209], [0.0, 0.0, -2.209], [1.538, 2.664, -2.209], [3.076, 5.327, -2.209], [-4.614, 2.664, -0.315], [-3.076, 5.327, -0.315], [-1.538, 2.664, -0.315], [0.0, 5.327, -0.315], [0.0, 0.0, -0.315], [1.538, 2.664, -0.315], [3.076, 5.327, -0.315], [-6.152, 3.552, 0.315], [3.076, 3.552, 0.315], [-3.076, 3.552, 0.315], [-1.538, 6.215, 0.315], [-1.538, 0.888, 0.315], [0.0, 3.552, 0.315], [1.538, 6.215, 0.315], [-6.152, 3.552, 2.203], [3.076, 3.552, 2.203], [-3.076, 3.552, 2.203], [-1.538, 6.215, 2.203], [-1.538, 0.888, 2.203], [0.0, 3.552, 2.203], [1.538, 6.215, 2.203], [0.0, 1.776, 2.826], [1.538, 4.44, 2.826], [-4.614, 4.44, 2.826], [4.614, 4.44, 2.826], [-3.076, 1.776, 2.826], [-1.538, 4.44, 2.826], [0.0, 7.103, 2.826], [0.002, 1.775, 4.719], [1.538, 4.44, 4.719], [-4.616, 4.437, 4.72], [4.613, 4.437, 4.718], [-3.074, 1.776, 4.718], [-1.538, 4.439, 4.722], [-0.001, 7.104, 4.72], [-6.153, 3.55, 5.363], [3.074, 3.548, 5.351], [-3.078, 3.551, 5.356], [-1.539, 6.217, 5.358], [-1.534, 0.885, 5.351], [0.001, 3.549, 5.356], [1.538, 6.218, 5.35], [1.538, 6.219, 7.23], [-1.534, 0.882, 7.232], [3.073, 3.546, 7.232], [-3.082, 3.551, 7.241], [0.001, 3.545, 7.24], [-1.536, 6.218, 7.242], [-6.152, 3.55, 7.252], [3.076, 5.323, 7.842], [0.005, 5.324, 7.856], [-1.546, 2.656, 7.858], [-3.077, 5.33, 7.871], [1.541, 2.661, 7.89], [-4.616, 2.663, 7.89], [0.002, 0.001, 7.894], [3.079, 5.321, 9.713], [0.011, 5.316, 9.734], [-1.559, 2.649, 9.74], [-3.073, 5.337, 9.759], [1.543, 2.663, 9.788], [-4.616, 2.664, 9.79], [-7.686, 2.663, 9.797], [-0.022, 3.534, 10.354], [1.55, 6.199, 10.376], [-1.513, 6.202, 10.386], [-3.082, 3.564, 10.395], [-1.555, 0.876, 10.387], [3.082, 3.567, 10.407], [-6.149, 3.557, 10.452], [-0.372, 3.596, 12.184], [-1.37, 5.874, 12.234], [1.782, 6.078, 12.238], [-2.857, 3.789, 12.256], [-1.803, 0.713, 12.262], [3.095, 3.866, 12.288], [-6.124, 3.597, 12.338], [-0.218, 1.717, 13.615], [1.213, 4.276, 13.681], [0.163, 7.026, 13.64], [-4.515, 4.67, 13.658], [-2.713, 6.89, 13.781], [-3.079, 2.079, 13.817], [-1.446, 3.121, 15.505], [1.895, 5.92, 15.666], [-0.689, 5.495, 15.742], [1.303, 2.775, 15.879], [4.469, 5.926, 15.915], [-6.59, 2.931, 15.981], [-3.596, 5.637, 15.978], [-2.744, 1.722, 17.953], [0.31, 4.295, 17.811], [2.853, 4.458, 17.742], [-0.234, 1.864, 18.109], [0.967, 6.718, 18.04], [-2.234, 4.163, 17.674], [-5.063, 4.201, 17.849], [-1.895, 6.993, 17.729], [-6.577, 2.938, 19.57], [-3.524, 5.68, 19.479], [-3.658, 3.184, 19.94], [-0.923, 5.469, 19.961], [1.482, 3.165, 19.966], [4.557, 5.517, 19.896], [1.914, 5.654, 20.282], [-1.137, 2.965, 20.372], [-4.955, 4.378, 21.852], [-1.972, 6.912, 21.906], [0.566, 7.252, 21.709], [-2.464, 4.427, 22.335], [0.191, 1.413, 21.882], [3.232, 4.138, 22.008], [0.356, 4.467, 22.303], [-2.711, 1.61, 21.967]]}, "structure_relaxed_in_r2scan": {"lattice_angstrom": [[6.152, 5.327, 0.0], [-7.689, 2.664, 0.0], [-1.402, -1.02, 39.319]], "species": ["Ga", "Ga", "Pt", "Pt", "Pt", "Ga", "Ga", "Pt", "Si", "Ga", "Ga", "Pt", "Pt", "Pt", "Pt", "Pt", "Pt", "Si", "Si", "Si", "Si", "Si", "Si", "Si", "C", "C", "C", "C", "C", "C", "C", "Si", "Si", "Si", "Si", "Si", "Si", "Si", "C", "C", "C", "C", "C", "C", "C", "Si", "Si", "Si", "Si", "Si", "Si", "Si", "C", "C", "C", "C", "C", "C", "C", "Si", "Si", "Si", "Si", "Si", "Si", "Si", "C", "C", "C", "C", "C", "C", "C", "Si", "Si", "Si", "Si", "Si", "Si", "Si", "C", "C", "C", "C", "C", "C", "C", "Si", "Si", "Si", "Si", "Si", "Si", "Si", "C", "C", "C", "C", "C", "C", "C", "Si", "Si", "Si", "Si", "Si", "Si", "Si", "C", "C", "C", "C", "C", "C", "C", "Si", "Si", "Si", "Si", "Si", "Si", "Si", "C", "C", "C", "C", "C", "C", "C", "Si", "Si", "Si", "Si", "Si", "Si", "Si", "C", "C", "C", "C", "C", "C", "C", "Si", "Si", "Si", "Si", "Si", "Si", "Si", "Pt", "Pt", "Pt", "Pt", "Pt", "Pt", "Ga", "Ga", "Pt", "Pt", "Pt", "Ga", "Ga", "Ga", "Ga", "Pt", "Pt", "Pt", "Pt", "Pt", "Pt", "Ga", "Ga", "Pt", "Pt", "Pt", "Pt", "Ga", "Ga", "Ga", "Ga", "Pt", "Pt", "Pt", "Pt", "Pt", "Pt"], "cartesian_positions_angstrom": [[0.575, 3.831, -15.515], [-2.565, 1.027, -15.336], [3.155, 3.811, -15.314], [0.43, 7.28, -15.235], [0.084, 1.297, -15.235], [-4.193, 3.986, -15.173], [-2.01, 6.029, -14.756], [-1.839, 3.371, -14.786], [-5.951, 3.525, -13.254], [0.973, 6.002, -13.109], [-1.03, 1.993, -12.769], [3.297, 5.327, -12.805], [-3.558, 5.419, -12.787], [-1.605, 7.586, -12.743], [1.464, 3.117, -12.804], [-3.799, 2.71, -12.691], [-0.891, 4.647, -12.511], [3.1, 5.327, -10.438], [-3.076, 5.324, -10.447], [-4.548, 2.656, -10.431], [-1.526, 7.952, -10.412], [1.539, 2.701, -10.435], [-1.507, 2.668, -10.345], [-0.068, 5.277, -10.364], [-6.122, 3.555, -9.84], [1.519, 6.19, -9.824], [-1.524, 0.877, -9.757], [3.081, 3.557, -9.768], [-3.049, 3.558, -9.739], [-1.56, 6.207, -9.718], [0.022, 3.53, -9.69], [-6.139, 3.551, -7.915], [1.533, 6.204, -7.902], [-1.534, 0.88, -7.872], [3.079, 3.552, -7.879], [-3.065, 3.554, -7.862], [-1.545, 6.21, -7.853], [0.012, 3.541, -7.831], [-3.079, 1.769, -7.257], [0.005, 7.104, -7.263], [-4.612, 4.438, -7.253], [4.611, 4.437, -7.233], [0.011, 1.759, -7.243], [1.547, 4.441, -7.237], [-1.53, 4.434, -7.221], [0.006, 1.767, -5.353], [1.543, 4.442, -5.35], [-4.615, 4.438, -5.358], [4.613, 4.438, -5.348], [-3.078, 1.772, -5.359], [-1.536, 4.437, -5.342], [0.005, 7.105, -5.362], [-6.148, 3.548, -4.717], [3.077, 3.549, -4.715], [-3.078, 3.549, -4.718], [-1.534, 6.217, -4.717], [-1.538, 0.888, -4.718], [0.004, 3.548, -4.716], [1.538, 6.216, -4.718], [-6.152, 3.552, -2.832], [3.076, 3.552, -2.832], [-3.076, 3.552, -2.832], [-1.538, 6.215, -2.832], [-1.538, 0.888, -2.832], [0.0, 3.552, -2.832], [1.538, 6.215, -2.832], [-4.614, 2.664, -2.209], [-3.076, 5.327, -2.209], [-1.538, 2.664, -2.209], [0.0, 5.327, -2.209], [0.0, 0.0, -2.209], [1.538, 2.664, -2.209], [3.076, 5.327, -2.209], [-4.614, 2.664, -0.315], [-3.076, 5.327, -0.315], [-1.538, 2.664, -0.315], [0.0, 5.327, -0.315], [0.0, 0.0, -0.315], [1.538, 2.664, -0.315], [3.076, 5.327, -0.315], [-6.152, 3.552, 0.315], [3.076, 3.552, 0.315], [-3.076, 3.552, 0.315], [-1.538, 6.215, 0.315], [-1.538, 0.888, 0.315], [0.0, 3.552, 0.315], [1.538, 6.215, 0.315], [-6.152, 3.552, 2.203], [3.076, 3.552, 2.203], [-3.076, 3.552, 2.203], [-1.538, 6.215, 2.203], [-1.538, 0.888, 2.203], [0.0, 3.552, 2.203], [1.538, 6.215, 2.203], [0.0, 1.776, 2.826], [1.538, 4.44, 2.826], [-4.614, 4.44, 2.826], [4.614, 4.44, 2.826], [-3.076, 1.776, 2.826], [-1.538, 4.44, 2.826], [0.0, 7.103, 2.826], [0.002, 1.773, 4.719], [1.537, 4.438, 4.718], [-4.617, 4.436, 4.718], [4.613, 4.436, 4.718], [-3.075, 1.775, 4.718], [-1.539, 4.438, 4.722], [-0.002, 7.104, 4.719], [-6.153, 3.549, 5.362], [3.073, 3.546, 5.35], [-3.08, 3.55, 5.355], [-1.538, 6.216, 5.357], [-1.534, 0.884, 5.349], [0.001, 3.548, 5.355], [1.536, 6.217, 5.348], [1.536, 6.218, 7.231], [-1.534, 0.879, 7.233], [3.072, 3.543, 7.233], [-3.084, 3.548, 7.241], [0.001, 3.544, 7.242], [-1.538, 6.218, 7.244], [-6.154, 3.549, 7.255], [3.074, 5.321, 7.832], [0.002, 5.324, 7.852], [-1.548, 2.654, 7.85], [-3.077, 5.328, 7.864], [1.539, 2.659, 7.888], [-4.618, 2.662, 7.888], [0.002, -0.001, 7.896], [3.076, 5.323, 9.703], [0.009, 5.322, 9.734], [-1.555, 2.648, 9.731], [-3.076, 5.336, 9.754], [1.54, 2.659, 9.796], [-4.62, 2.664, 9.796], [-7.684, 2.665, 9.812], [-0.027, 3.537, 10.347], [1.552, 6.198, 10.374], [-1.518, 6.199, 10.391], [-3.077, 3.562, 10.388], [-1.561, 0.878, 10.379], [3.084, 3.57, 10.393], [-6.146, 3.558, 10.465], [-0.363, 3.591, 12.182], [-1.364, 5.889, 12.25], [1.789, 6.082, 12.243], [-2.872, 3.76, 12.258], [-1.844, 0.724, 12.246], [3.091, 3.846, 12.271], [-6.102, 3.599, 12.366], [-0.238, 1.695, 13.59], [1.238, 4.246, 13.674], [0.174, 7.002, 13.637], [-4.48, 4.677, 13.661], [-2.734, 6.943, 13.756], [-3.065, 2.087, 13.862], [-1.384, 3.118, 15.541], [1.878, 5.853, 15.632], [-0.723, 5.519, 15.754], [1.312, 2.719, 15.858], [4.444, 5.928, 15.923], [-6.628, 2.9, 15.99], [-3.608, 5.609, 15.996], [-2.754, 1.741, 17.942], [0.3, 4.277, 17.767], [2.832, 4.483, 17.779], [-0.213, 1.834, 18.071], [0.961, 6.712, 17.988], [-2.244, 4.169, 17.718], [-5.078, 4.204, 17.869], [-1.914, 6.982, 17.752], [-6.57, 2.917, 19.57], [-3.523, 5.701, 19.48], [-3.657, 3.221, 19.976], [-0.845, 5.482, 19.984], [1.395, 3.212, 19.951], [4.548, 5.561, 19.88], [1.9, 5.7, 20.246], [-1.163, 2.972, 20.349], [-4.948, 4.399, 21.837], [-1.964, 6.915, 21.862], [0.586, 7.303, 21.742], [-2.394, 4.427, 22.376], [0.175, 1.42, 21.847], [3.242, 4.124, 21.892], [0.419, 4.536, 22.354], [-2.729, 1.592, 21.991]]}}, {"contact_face": "(110)", "contact_strains_percent": [3.6, -2.9], "area_angstrom2": 65.5, "formula": "C64Ga27Pt53Si73", "electron_barrier_eV": 0.82, "hole_barrier_eV": 2.31, "interface_energy_J_per_m2": 0.84, "rough_electron_barrier_at_the_opposite_face_eV": 1.8, "k_mesh": [6, 2, 1], "largest_force_eV_per_angstrom": 0.072, "relaxation_settled": true, "thickest_mixed_layer_angstrom": 0.4, "contact_atoms": 80, "contact_atoms_over_3.6_angstrom_from_the_semiconductors": 58, "structure_from_the_learned_potential": {"lattice_angstrom": [[4.614, 2.664, 0.0], [-6.152, 10.655, 0.0], [2.171, 1.007, 41.054]], "species": ["Ga", "Pt", "Ga", "Pt", "Pt", "Ga", "Pt", "Pt", "Pt", "Ga", "Ga", "Ga", "Si", "Pt", "Pt", "Pt", "Pt", "Pt", "Pt", "Pt", "Si", "Si", "Si", "Si", "Si", "Si", "Si", "Si", "C", "C", "C", "C", "C", "C", "C", "C", "Si", "Si", "Si", "Si", "Si", "Si", "Si", "Si", "C", "C", "C", "C", "C", "C", "C", "C", "Si", "Si", "Si", "Si", "Si", "Si", "Si", "Si", "C", "C", "C", "C", "C", "C", "C", "C", "Si", "Si", "Si", "Si", "Si", "Si", "Si", "Si", "C", "C", "C", "C", "C", "C", "C", "C", "Si", "Si", "Si", "Si", "Si", "Si", "Si", "Si", "C", "C", "C", "C", "C", "C", "C", "C", "Si", "Si", "Si", "Si", "Si", "Si", "Si", "Si", "C", "C", "C", "C", "C", "C", "C", "C", "Si", "Si", "Si", "Si", "Si", "Si", "Si", "Si", "C", "C", "C", "C", "C", "C", "C", "C", "Si", "Si", "Si", "Si", "Si", "Si", "Si", "Si", "C", "C", "C", "C", "C", "C", "C", "C", "Si", "Si", "Si", "Si", "Si", "Si", "Si", "Si", "Pt", "Pt", "Pt", "Pt", "Pt", "Pt", "Pt", "Ga", "Ga", "Ga", "Pt", "Pt", "Pt", "Pt", "Pt", "Pt", "Ga", "Ga", "Ga", "Pt", "Pt", "Pt", "Ga", "Ga", "Ga", "Pt", "Pt", "Pt", "Pt", "Pt", "Pt", "Ga", "Ga", "Ga", "Pt", "Pt", "Pt", "Pt", "Pt", "Pt", "Ga", "Ga", "Ga", "Pt", "Pt", "Pt", "Ga", "Ga", "Ga", "Pt", "Pt", "Pt", "Pt", "Pt", "Pt", "Ga", "Ga", "Ga", "Pt", "Pt", "Pt"], "cartesian_positions_angstrom": [[-3.052, 10.503, -15.873], [1.258, 8.329, -16.017], [1.084, 3.551, -15.8], [-1.106, 2.25, -15.71], [-5.179, 9.199, -15.659], [-1.167, 6.798, -15.462], [3.052, 2.197, -15.051], [-1.19, 9.23, -14.835], [1.05, 5.806, -14.711], [0.772, 0.909, -14.527], [-3.686, 6.248, -13.582], [-0.119, 4.29, -13.132], [-2.372, 8.51, -12.902], [-4.703, 8.359, -12.867], [3.176, 4.81, -12.856], [-2.998, 10.746, -12.786], [1.593, 2.544, -12.705], [-1.747, 13.092, -12.622], [-0.74, 6.766, -12.513], [2.033, 7.195, -12.477], [-4.607, 8.029, -10.498], [3.066, 5.289, -10.494], [-3.061, 10.673, -10.443], [1.529, 2.679, -10.402], [-1.486, 7.939, -10.415], [-0.054, 5.416, -10.391], [-3.035, 5.305, -10.353], [-6.15, 10.659, -10.353], [-0.033, 3.586, -9.831], [0.023, 8.897, -9.828], [-3.05, 8.876, -9.817], [-4.603, 11.55, -9.76], [1.534, 6.185, -9.747], [-1.524, 11.533, -9.753], [3.068, 3.554, -9.736], [-1.56, 6.227, -9.653], [-0.014, 3.563, -7.904], [0.003, 8.89, -7.902], [-3.069, 8.878, -7.906], [-4.604, 11.548, -7.874], [1.536, 6.204, -7.86], [-1.531, 11.54, -7.875], [3.072, 3.557, -7.865], [-1.544, 6.22, -7.807], [0.001, 1.786, -7.263], [-1.536, 9.762, -7.262], [-4.604, 9.767, -7.262], [0.006, 7.116, -7.245], [1.525, 4.432, -7.246], [-3.089, 7.114, -7.242], [-1.542, 4.433, -7.236], [-3.069, 12.432, -7.246], [-3.073, 12.432, -5.356], [0.001, 1.781, -5.361], [-1.538, 9.766, -5.361], [-4.61, 9.769, -5.362], [0.004, 7.112, -5.35], [-3.083, 7.111, -5.35], [1.533, 4.437, -5.353], [-1.537, 4.435, -5.347], [-1.535, 11.543, -4.724], [1.538, 0.889, -4.724], [-0.002, 8.883, -4.716], [-3.075, 8.883, -4.719], [1.536, 6.214, -4.717], [-1.539, 6.218, -4.723], [3.077, 3.554, -4.722], [-0.001, 3.551, -4.714], [-1.538, 11.543, -2.832], [1.538, 0.888, -2.832], [0.0, 8.879, -2.832], [-3.076, 8.879, -2.832], [1.538, 6.215, -2.832], [-1.538, 6.215, -2.832], [3.076, 3.552, -2.832], [0.0, 3.552, -2.832], [0.0, 10.655, -2.209], [-3.076, 10.655, -2.209], [-3.076, 5.327, -2.209], [-1.538, 7.991, -2.209], [-1.538, 2.664, -2.209], [0.0, 5.327, -2.209], [0.0, 0.0, -2.209], [1.538, 2.664, -2.209], [0.0, 10.655, -0.315], [-3.076, 10.655, -0.315], [-3.076, 5.327, -0.315], [-1.538, 7.991, -0.315], [-1.538, 2.664, -0.315], [0.0, 5.327, -0.315], [0.0, 0.0, -0.315], [1.538, 2.664, -0.315], [-1.538, 11.543, 0.315], [1.538, 0.888, 0.315], [0.0, 8.879, 0.315], [-3.076, 8.879, 0.315], [1.538, 6.215, 0.315], [-1.538, 6.215, 0.315], [3.076, 3.552, 0.315], [0.0, 3.552, 0.315], [-1.538, 11.543, 2.203], [1.538, 0.888, 2.203], [0.0, 8.879, 2.203], [-3.076, 8.879, 2.203], [1.538, 6.215, 2.203], [-1.538, 6.215, 2.203], [3.076, 3.552, 2.203], [0.0, 3.552, 2.203], [-3.076, 12.431, 2.826], [0.0, 1.776, 2.826], [-1.538, 9.767, 2.826], [-4.614, 9.767, 2.826], [0.0, 7.103, 2.826], [-3.076, 7.103, 2.826], [1.538, 4.44, 2.826], [-1.538, 4.44, 2.826], [-3.077, 12.423, 4.712], [-0.004, 1.776, 4.709], [-1.538, 9.761, 4.725], [-4.613, 9.761, 4.718], [-0.003, 7.109, 4.717], [-3.075, 7.102, 4.732], [1.536, 4.434, 4.702], [-1.532, 4.45, 4.714], [-1.534, 11.536, 5.358], [1.528, 0.882, 5.345], [-0.002, 8.88, 5.383], [-3.075, 8.874, 5.38], [1.542, 6.215, 5.308], [-1.534, 6.227, 5.387], [3.073, 3.546, 5.336], [-0.0, 3.553, 5.354], [1.548, 6.205, 7.161], [3.064, 3.543, 7.206], [1.515, 0.883, 7.22], [-1.542, 11.537, 7.238], [-0.001, 3.552, 7.24], [-3.074, 8.883, 7.273], [0.008, 8.878, 7.278], [-1.523, 6.223, 7.288], [3.071, 5.312, 7.818], [-3.065, 5.298, 7.839], [-3.092, 10.663, 7.852], [1.53, 2.66, 7.845], [0.034, 5.332, 7.851], [4.59, 2.655, 7.864], [-4.614, 7.995, 7.92], [-1.53, 8.014, 7.963], [1.588, 7.633, 9.682], [-3.204, 10.977, 9.69], [2.862, 5.389, 9.68], [1.723, 2.414, 9.696], [0.408, 5.462, 9.706], [4.284, 2.542, 9.722], [-4.565, 8.04, 9.803], [-1.601, 8.141, 9.865], [-1.17, 4.52, 11.034], [-3.071, 6.818, 11.05], [-0.104, 1.769, 11.062], [-4.757, 9.947, 11.143], [-1.707, 10.127, 11.22], [1.738, 4.044, 11.375], [-0.083, 7.194, 11.396], [1.925, 1.387, 12.747], [-2.271, 8.351, 12.974], [-0.073, 4.941, 13.152], [4.145, 2.605, 13.214], [2.143, 6.21, 13.368], [0.084, 9.781, 13.429], [-2.531, 10.646, 14.07], [1.701, 3.48, 14.218], [-0.432, 7.158, 14.208], [-0.564, 2.24, 14.274], [-4.731, 9.396, 14.33], [-2.646, 5.797, 14.479], [-2.756, 8.124, 15.598], [1.285, 0.98, 15.518], [-0.729, 4.519, 15.617], [-0.464, 9.5, 15.981], [3.642, 2.362, 15.879], [1.662, 5.834, 15.961], [-2.529, 10.692, 16.922], [1.62, 3.506, 17.001], [-0.279, 7.13, 16.901], [-4.807, 9.294, 17.134], [-0.693, 2.172, 17.178], [-2.627, 5.828, 17.301], [-2.574, 8.281, 18.228], [1.537, 1.116, 18.207], [-0.472, 4.643, 18.259], [-0.287, 9.526, 18.692], [3.818, 2.414, 18.68], [1.759, 5.996, 18.732], [-2.752, 10.468, 19.742], [1.375, 3.372, 19.77], [-0.8, 6.895, 19.598], [-5.034, 9.15, 19.798], [-0.927, 2.057, 19.806], [-3.076, 5.564, 19.946], [-3.127, 7.889, 20.97], [0.986, 0.791, 20.902], [-1.046, 4.362, 20.946], [-0.849, 9.293, 21.363], [3.254, 2.109, 21.331], [1.3, 5.641, 21.375], [-2.93, 10.349, 22.554], [1.157, 3.316, 22.535], [-0.642, 6.949, 22.303], [-5.257, 9.062, 22.481], [-1.118, 1.945, 22.494], [-2.948, 5.593, 22.663], [-2.949, 8.023, 23.669], [1.141, 0.902, 23.566], [-0.864, 4.428, 23.743], [-0.61, 9.263, 24.026], [3.386, 2.201, 23.97], [1.392, 5.808, 24.062]]}, "structure_relaxed_in_r2scan": {"lattice_angstrom": [[4.614, 2.664, 0.0], [-6.152, 10.655, 0.0], [2.258, 0.993, 41.075]], "species": ["Ga", "Pt", "Ga", "Pt", "Pt", "Ga", "Pt", "Pt", "Pt", "Ga", "Ga", "Ga", "Si", "Pt", "Pt", "Pt", "Pt", "Pt", "Pt", "Pt", "Si", "Si", "Si", "Si", "Si", "Si", "Si", "Si", "C", "C", "C", "C", "C", "C", "C", "C", "Si", "Si", "Si", "Si", "Si", "Si", "Si", "Si", "C", "C", "C", "C", "C", "C", "C", "C", "Si", "Si", "Si", "Si", "Si", "Si", "Si", "Si", "C", "C", "C", "C", "C", "C", "C", "C", "Si", "Si", "Si", "Si", "Si", "Si", "Si", "Si", "C", "C", "C", "C", "C", "C", "C", "C", "Si", "Si", "Si", "Si", "Si", "Si", "Si", "Si", "C", "C", "C", "C", "C", "C", "C", "C", "Si", "Si", "Si", "Si", "Si", "Si", "Si", "Si", "C", "C", "C", "C", "C", "C", "C", "C", "Si", "Si", "Si", "Si", "Si", "Si", "Si", "Si", "C", "C", "C", "C", "C", "C", "C", "C", "Si", "Si", "Si", "Si", "Si", "Si", "Si", "Si", "C", "C", "C", "C", "C", "C", "C", "C", "Si", "Si", "Si", "Si", "Si", "Si", "Si", "Si", "Pt", "Pt", "Pt", "Pt", "Pt", "Pt", "Pt", "Ga", "Ga", "Ga", "Pt", "Pt", "Pt", "Pt", "Pt", "Pt", "Ga", "Ga", "Ga", "Pt", "Pt", "Pt", "Ga", "Ga", "Ga", "Pt", "Pt", "Pt", "Pt", "Pt", "Pt", "Ga", "Ga", "Ga", "Pt", "Pt", "Pt", "Pt", "Pt", "Pt", "Ga", "Ga", "Ga", "Pt", "Pt", "Pt", "Ga", "Ga", "Ga", "Pt", "Pt", "Pt", "Pt", "Pt", "Pt", "Ga", "Ga", "Ga", "Pt", "Pt", "Pt"], "cartesian_positions_angstrom": [[-3.109, 10.53, -15.859], [1.294, 8.389, -15.938], [1.055, 3.58, -15.8], [-1.17, 2.277, -15.771], [-5.235, 9.246, -15.702], [-1.15, 6.871, -15.481], [3.029, 2.22, -15.075], [-1.205, 9.301, -14.875], [1.028, 5.829, -14.701], [0.703, 0.972, -14.563], [-3.795, 6.265, -13.516], [-0.069, 4.297, -13.071], [-2.335, 8.51, -12.915], [-4.675, 8.428, -12.84], [3.15, 4.84, -12.865], [-2.908, 10.754, -12.759], [1.606, 2.536, -12.717], [-1.75, 13.126, -12.638], [-0.707, 6.768, -12.509], [2.064, 7.242, -12.522], [-4.598, 8.023, -10.475], [3.059, 5.276, -10.498], [-3.045, 10.66, -10.433], [1.531, 2.661, -10.406], [-1.482, 7.928, -10.392], [-0.059, 5.399, -10.369], [-3.031, 5.289, -10.372], [-6.153, 10.637, -10.36], [-0.032, 3.567, -9.828], [0.032, 8.887, -9.828], [-3.041, 8.866, -9.806], [-4.603, 11.533, -9.772], [1.534, 6.173, -9.751], [-1.515, 11.523, -9.734], [3.071, 3.537, -9.736], [-1.568, 6.209, -9.647], [-0.011, 3.554, -7.905], [0.01, 8.883, -7.9], [-3.063, 8.87, -7.897], [-4.604, 11.538, -7.883], [1.54, 6.192, -7.865], [-1.526, 11.53, -7.868], [3.074, 3.544, -7.87], [-1.547, 6.211, -7.807], [0.003, 1.777, -7.259], [-1.529, 9.753, -7.251], [-4.6, 9.761, -7.252], [0.009, 7.107, -7.243], [1.53, 4.424, -7.241], [-3.085, 7.108, -7.23], [-1.541, 4.425, -7.23], [-3.068, 12.422, -7.241], [-3.074, 12.426, -5.356], [0.002, 1.776, -5.361], [-1.534, 9.76, -5.357], [-4.608, 9.765, -5.358], [0.007, 7.107, -5.352], [-3.082, 7.106, -5.346], [1.534, 4.432, -5.353], [-1.536, 4.43, -5.345], [-1.534, 11.538, -4.721], [1.538, 0.886, -4.719], [0.001, 8.877, -4.711], [-3.074, 8.88, -4.714], [1.537, 6.21, -4.714], [-1.537, 6.214, -4.72], [3.077, 3.549, -4.72], [0.001, 3.547, -4.712], [-1.538, 11.543, -2.832], [1.538, 0.888, -2.832], [0.0, 8.879, -2.832], [-3.076, 8.879, -2.832], [1.538, 6.215, -2.832], [-1.538, 6.215, -2.832], [3.076, 3.552, -2.832], [0.0, 3.552, -2.832], [0.0, 10.655, -2.209], [-3.076, 10.655, -2.209], [-3.076, 5.327, -2.209], [-1.538, 7.991, -2.209], [-1.538, 2.664, -2.209], [0.0, 5.327, -2.209], [0.0, 0.0, -2.209], [1.538, 2.664, -2.209], [0.0, 10.655, -0.315], [-3.076, 10.655, -0.315], [-3.076, 5.327, -0.315], [-1.538, 7.991, -0.315], [-1.538, 2.664, -0.315], [0.0, 5.327, -0.315], [0.0, 0.0, -0.315], [1.538, 2.664, -0.315], [-1.538, 11.543, 0.315], [1.538, 0.888, 0.315], [0.0, 8.879, 0.315], [-3.076, 8.879, 0.315], [1.538, 6.215, 0.315], [-1.538, 6.215, 0.315], [3.076, 3.552, 0.315], [0.0, 3.552, 0.315], [-1.538, 11.543, 2.203], [1.538, 0.888, 2.203], [0.0, 8.879, 2.203], [-3.076, 8.879, 2.203], [1.538, 6.215, 2.203], [-1.538, 6.215, 2.203], [3.076, 3.552, 2.203], [0.0, 3.552, 2.203], [-3.076, 12.431, 2.826], [0.0, 1.776, 2.826], [-1.538, 9.767, 2.826], [-4.614, 9.767, 2.826], [0.0, 7.103, 2.826], [-3.076, 7.103, 2.826], [1.538, 4.44, 2.826], [-1.538, 4.44, 2.826], [-3.076, 12.426, 4.712], [-0.003, 1.781, 4.71], [-1.537, 9.763, 4.726], [-4.611, 9.762, 4.72], [-0.003, 7.112, 4.721], [-3.074, 7.104, 4.735], [1.536, 4.439, 4.704], [-1.532, 4.452, 4.72], [-1.534, 11.539, 5.349], [1.529, 0.886, 5.339], [-0.001, 8.883, 5.38], [-3.073, 8.877, 5.38], [1.541, 6.219, 5.31], [-1.533, 6.228, 5.386], [3.073, 3.549, 5.327], [0.002, 3.557, 5.355], [1.548, 6.212, 7.167], [3.067, 3.549, 7.197], [1.516, 0.887, 7.216], [-1.54, 11.542, 7.23], [0.001, 3.556, 7.25], [-3.069, 8.888, 7.281], [0.008, 8.886, 7.283], [-1.524, 6.23, 7.299], [3.07, 5.314, 7.811], [-3.067, 5.301, 7.844], [-3.09, 10.674, 7.838], [1.537, 2.664, 7.841], [0.035, 5.34, 7.857], [4.587, 2.66, 7.846], [-4.616, 8.007, 7.915], [-1.523, 8.022, 7.972], [1.603, 7.664, 9.689], [-3.212, 10.965, 9.684], [2.843, 5.407, 9.667], [1.711, 2.404, 9.699], [0.397, 5.449, 9.721], [4.286, 2.565, 9.709], [-4.588, 8.044, 9.804], [-1.567, 8.14, 9.896], [-1.181, 4.504, 11.039], [-3.09, 6.849, 11.034], [-0.117, 1.786, 11.05], [-4.768, 9.978, 11.112], [-1.723, 10.135, 11.227], [1.739, 4.049, 11.376], [-0.029, 7.158, 11.371], [1.905, 1.366, 12.768], [-2.288, 8.363, 12.974], [-0.068, 4.903, 13.158], [4.163, 2.604, 13.224], [2.132, 6.183, 13.367], [0.059, 9.755, 13.439], [-2.545, 10.648, 14.088], [1.705, 3.453, 14.242], [-0.477, 7.121, 14.183], [-0.572, 2.219, 14.258], [-4.737, 9.377, 14.323], [-2.67, 5.772, 14.446], [-2.793, 8.108, 15.572], [1.247, 0.948, 15.535], [-0.762, 4.474, 15.59], [-0.466, 9.481, 15.992], [3.622, 2.355, 15.882], [1.65, 5.841, 15.973], [-2.514, 10.701, 16.907], [1.623, 3.536, 17.005], [-0.323, 7.1, 16.887], [-4.786, 9.292, 17.181], [-0.673, 2.17, 17.237], [-2.665, 5.798, 17.261], [-2.548, 8.258, 18.214], [1.556, 1.112, 18.208], [-0.48, 4.674, 18.248], [-0.278, 9.522, 18.679], [3.814, 2.405, 18.7], [1.762, 6.005, 18.729], [-2.734, 10.444, 19.75], [1.377, 3.384, 19.77], [-0.782, 6.916, 19.626], [-5.04, 9.136, 19.806], [-0.936, 2.054, 19.823], [-3.043, 5.587, 19.909], [-3.142, 7.892, 20.962], [1.018, 0.804, 20.866], [-1.037, 4.364, 20.917], [-0.828, 9.259, 21.39], [3.241, 2.101, 21.349], [1.294, 5.682, 21.401], [-2.936, 10.289, 22.574], [1.118, 3.354, 22.541], [-0.705, 6.911, 22.361], [-5.3, 9.072, 22.436], [-1.115, 1.915, 22.452], [-3.009, 5.545, 22.596], [-2.858, 7.948, 23.667], [1.152, 0.916, 23.533], [-0.865, 4.522, 23.76], [-0.565, 9.305, 24.05], [3.411, 2.212, 23.974], [1.476, 5.831, 24.1]]}}, {"contact_face": "(111)", "contact_strains_percent": [3.5, -3.9], "area_angstrom2": 73.7, "formula": "C81Ga24Pt46Si91", "electron_barrier_eV": 1.14, "hole_barrier_eV": 1.99, "interface_energy_J_per_m2": 0.85, "rough_electron_barrier_at_the_opposite_face_eV": 1.7, "k_mesh": [4, 4, 1], "largest_force_eV_per_angstrom": 0.109, "relaxation_settled": true, "thickest_mixed_layer_angstrom": 0.8, "contact_atoms": 70, "contact_atoms_over_3.6_angstrom_from_the_semiconductors": 45, "structure_from_the_learned_potential": {"lattice_angstrom": [[6.152, 5.327, 0.0], [-4.614, 7.991, 0.0], [1.09, -3.178, 39.596]], "species": ["Pt", "Pt", "Pt", "Pt", "Pt", "Pt", "Ga", "Ga", "Ga", "Ga", "Ga", "Si", "Ga", "Pt", "Pt", "Pt", "Pt", "Pt", "Pt", "Pt", "Pt", "Si", "Si", "Si", "Si", "Si", "Si", "Si", "Si", "Si", "C", "C", "C", "C", "C", "C", "C", "C", "C", "Si", "Si", "Si", "Si", "Si", "Si", "Si", "Si", "Si", "C", "C", "C", "C", "C", "C", "C", "C", "C", "Si", "Si", "Si", "Si", "Si", "Si", "Si", "Si", "Si", "C", "C", "C", "C", "C", "C", "C", "C", "C", "Si", "Si", "Si", "Si", "Si", "Si", "Si", "Si", "Si", "C", "C", "C", "C", "C", "C", "C", "C", "C", "Si", "Si", "Si", "Si", "Si", "Si", "Si", "Si", "Si", "C", "C", "C", "C", "C", "C", "C", "C", "C", "Si", "Si", "Si", "Si", "Si", "Si", "Si", "Si", "Si", "C", "C", "C", "C", "C", "C", "C", "C", "C", "Si", "Si", "Si", "Si", "Si", "Si", "Si", "Si", "Si", "C", "C", "C", "C", "C", "C", "C", "C", "C", "Si", "Si", "Si", "Si", "Si", "Si", "Si", "Si", "Si", "C", "C", "C", "C", "C", "C", "C", "C", "C", "Si", "Si", "Si", "Si", "Si", "Si", "Si", "Si", "Si", "C", "C", "C", "C", "C", "C", "C", "C", "C", "Si", "Si", "Si", "Si", "Si", "Si", "Si", "Si", "Si", "Pt", "Pt", "Pt", "Pt", "Pt", "Pt", "Pt", "Pt", "Ga", "Ga", "Ga", "Ga", "Pt", "Pt", "Pt", "Ga", "Pt", "Ga", "Pt", "Pt", "Pt", "Pt", "Pt", "Pt", "Ga", "Ga", "Pt", "Pt", "Ga", "Ga", "Ga", "Ga", "Pt", "Pt", "Pt", "Pt", "Pt", "Pt", "Pt", "Pt", "Ga", "Ga", "Pt", "Pt", "Ga", "Ga", "Ga", "Ga", "Pt", "Pt"], "cartesian_positions_angstrom": [[-0.607, 1.542, -15.892], [0.154, 8.2, -15.631], [-2.492, 9.13, -15.409], [2.929, 7.793, -15.427], [1.354, 5.244, -15.272], [1.904, 12.13, -15.194], [-1.631, 6.427, -14.862], [3.989, 5.139, -14.834], [0.035, 3.3, -14.229], [-0.545, 10.31, -14.047], [1.263, 7.183, -13.504], [3.333, 8.932, -13.408], [-3.76, 8.375, -13.205], [1.884, 2.546, -12.796], [-1.244, 8.048, -12.76], [-0.197, 5.342, -12.792], [4.675, 7.184, -12.769], [-2.958, 5.809, -12.714], [2.608, 5.19, -12.708], [0.579, 12.155, -12.532], [1.167, 9.36, -12.391], [4.639, 7.918, -10.482], [1.569, 2.661, -10.46], [-1.526, 7.998, -10.428], [-0.019, 5.348, -10.445], [3.054, 5.32, -10.426], [0.056, 10.721, -10.402], [1.463, 13.236, -10.391], [-3.036, 5.355, -10.374], [1.521, 8.082, -10.366], [-3.112, 8.853, -9.839], [0.007, 3.543, -9.84], [1.52, 6.266, -9.816], [3.124, 8.877, -9.802], [3.085, 3.55, -9.763], [-0.026, 8.925, -9.725], [4.592, 6.183, -9.742], [-1.517, 6.241, -9.734], [1.578, 11.52, -9.664], [0.0, 3.552, -7.92], [-3.088, 8.874, -7.909], [1.532, 6.235, -7.896], [3.091, 8.876, -7.887], [3.077, 3.551, -7.877], [4.609, 6.208, -7.866], [-1.531, 6.226, -7.86], [-0.007, 8.895, -7.846], [1.549, 11.539, -7.814], [1.532, 4.451, -7.283], [-0.002, 1.78, -7.273], [-1.53, 4.44, -7.264], [-1.557, 9.769, -7.254], [3.074, 7.104, -7.258], [0.003, 7.114, -7.245], [1.55, 9.756, -7.236], [-3.067, 7.114, -7.235], [4.61, 4.436, -7.232], [4.611, 4.44, -5.345], [0.002, 1.779, -5.366], [1.534, 4.444, -5.372], [1.542, 9.762, -5.346], [-3.072, 7.111, -5.346], [-1.546, 9.771, -5.356], [3.074, 7.106, -5.358], [-1.534, 4.439, -5.362], [0.003, 7.106, -5.352], [1.54, 11.542, -4.719], [-3.079, 8.884, -4.718], [3.069, 3.556, -4.723], [3.08, 8.879, -4.72], [-1.536, 6.215, -4.722], [-0.004, 8.882, -4.721], [4.614, 6.22, -4.725], [0.002, 3.553, -4.728], [1.539, 6.215, -4.723], [1.538, 11.543, -2.832], [-3.076, 8.879, -2.832], [3.076, 3.552, -2.832], [3.076, 8.879, -2.832], [-1.538, 6.215, -2.832], [0.0, 8.879, -2.832], [4.614, 6.215, -2.832], [0.0, 3.552, -2.832], [1.538, 6.215, -2.832], [-3.076, 5.327, -2.209], [-1.538, 7.991, -2.209], [0.0, 10.655, -2.209], [-1.538, 2.664, -2.209], [0.0, 5.327, -2.209], [1.538, 7.991, -2.209], [0.0, 0.0, -2.209], [1.538, 2.664, -2.209], [3.076, 5.327, -2.209], [-3.076, 5.327, -0.315], [-1.538, 7.991, -0.315], [0.0, 10.655, -0.315], [-1.538, 2.664, -0.315], [0.0, 5.327, -0.315], [1.538, 7.991, -0.315], [0.0, 0.0, -0.315], [1.538, 2.664, -0.315], [3.076, 5.327, -0.315], [1.538, 11.543, 0.315], [-3.076, 8.879, 0.315], [3.076, 3.552, 0.315], [3.076, 8.879, 0.315], [-1.538, 6.215, 0.315], [0.0, 8.879, 0.315], [4.614, 6.215, 0.315], [0.0, 3.552, 0.315], [1.538, 6.215, 0.315], [1.538, 11.543, 2.203], [-3.076, 8.879, 2.203], [3.076, 3.552, 2.203], [3.076, 8.879, 2.203], [-1.538, 6.215, 2.203], [0.0, 8.879, 2.203], [4.614, 6.215, 2.203], [0.0, 3.552, 2.203], [1.538, 6.215, 2.203], [4.614, 4.44, 2.826], [0.0, 1.776, 2.826], [1.538, 4.44, 2.826], [1.538, 9.767, 2.826], [-3.076, 7.103, 2.826], [-1.538, 9.767, 2.826], [3.076, 7.103, 2.826], [-1.538, 4.44, 2.826], [0.0, 7.103, 2.826], [4.613, 4.44, 4.722], [-0.002, 1.776, 4.719], [1.538, 4.438, 4.72], [1.54, 9.768, 4.719], [-3.079, 7.102, 4.718], [-1.54, 9.767, 4.72], [3.078, 7.104, 4.72], [-1.538, 4.438, 4.717], [0.002, 7.103, 4.717], [1.535, 11.542, 5.36], [-3.08, 8.877, 5.353], [3.075, 3.551, 5.359], [3.078, 8.878, 5.359], [-1.539, 6.214, 5.344], [0.003, 8.88, 5.348], [4.614, 6.215, 5.362], [-0.002, 3.55, 5.355], [1.541, 6.215, 5.352], [-1.538, 6.214, 7.22], [0.005, 8.879, 7.227], [1.544, 6.215, 7.233], [-3.084, 8.874, 7.235], [-0.001, 3.55, 7.239], [3.081, 8.879, 7.244], [1.532, 11.538, 7.245], [3.074, 3.548, 7.244], [4.616, 6.215, 7.248], [-1.534, 7.991, 7.833], [0.002, 5.333, 7.852], [1.543, 7.988, 7.868], [-3.074, 5.332, 7.873], [1.534, 2.658, 7.871], [-0.008, 10.648, 7.884], [3.082, 5.326, 7.883], [1.531, 13.308, 7.888], [-1.536, 2.662, 7.893], [-1.525, 7.988, 9.699], [0.007, 5.346, 9.731], [1.548, 7.99, 9.754], [-3.077, 5.342, 9.762], [1.522, 2.653, 9.758], [3.087, 5.327, 9.775], [-0.016, 10.635, 9.781], [1.53, 13.288, 9.787], [-1.532, 2.679, 9.791], [-3.07, 8.849, 10.357], [-0.0, 3.586, 10.377], [-1.523, 6.23, 10.376], [0.009, 8.855, 10.382], [3.075, 8.896, 10.386], [1.553, 6.219, 10.396], [3.054, 3.546, 10.406], [1.511, 11.506, 10.429], [4.63, 6.225, 10.449], [-2.936, 8.482, 12.196], [-1.492, 6.666, 12.226], [0.207, 3.845, 12.238], [2.906, 9.095, 12.24], [0.001, 8.606, 12.277], [2.702, 3.669, 12.261], [1.572, 5.905, 12.267], [1.41, 11.154, 12.32], [4.754, 6.298, 12.333], [-1.487, 2.956, 13.539], [-0.509, 10.398, 13.6], [1.329, 2.238, 13.646], [1.551, 13.022, 13.658], [1.73, 7.757, 13.736], [-2.845, 5.522, 13.832], [3.309, 5.314, 13.857], [-0.153, 5.749, 13.956], [1.384, 10.052, 15.309], [0.672, 3.819, 15.446], [-2.442, 9.057, 15.695], [3.385, 7.931, 15.81], [-0.54, 1.34, 15.875], [-0.157, 8.054, 15.832], [1.736, 5.926, 16.226], [-1.506, 5.91, 16.223], [-3.825, 6.877, 16.291], [4.013, 4.732, 16.362], [-0.102, 10.475, 17.277], [-0.879, 3.732, 17.369], [1.85, 3.054, 17.587], [2.591, 9.631, 17.583], [-1.952, 8.381, 18.102], [3.448, 6.973, 18.206], [-0.005, 1.363, 18.369], [0.736, 7.974, 18.245], [4.659, 4.611, 19.014], [-0.755, 5.962, 18.911], [-3.558, 6.618, 18.852], [1.764, 5.271, 18.825], [-2.226, 3.817, 19.772], [-1.472, 10.505, 19.787], [1.139, 10.158, 19.92], [0.373, 3.522, 20.018], [-0.693, 8.127, 20.636], [4.657, 6.8, 20.778], [1.982, 7.441, 20.573], [-3.392, 8.778, 20.591], [-2.588, 6.085, 21.203], [2.726, 4.776, 21.289], [0.886, 12.498, 21.537], [0.143, 5.78, 21.536], [-0.378, 10.429, 22.249], [-1.249, 3.798, 22.313], [2.164, 9.549, 22.126], [1.346, 2.931, 22.268], [3.277, 6.764, 23.084], [-1.953, 8.04, 22.865], [0.703, 7.756, 23.139], [-0.123, 1.166, 23.29]]}, "structure_relaxed_in_r2scan": {"lattice_angstrom": [[6.152, 5.327, 0.0], [-4.614, 7.991, 0.0], [0.908, -3.038, 39.657]], "species": ["Pt", "Pt", "Pt", "Pt", "Pt", "Pt", "Ga", "Ga", "Ga", "Ga", "Ga", "Si", "Ga", "Pt", "Pt", "Pt", "Pt", "Pt", "Pt", "Pt", "Pt", "Si", "Si", "Si", "Si", "Si", "Si", "Si", "Si", "Si", "C", "C", "C", "C", "C", "C", "C", "C", "C", "Si", "Si", "Si", "Si", "Si", "Si", "Si", "Si", "Si", "C", "C", "C", "C", "C", "C", "C", "C", "C", "Si", "Si", "Si", "Si", "Si", "Si", "Si", "Si", "Si", "C", "C", "C", "C", "C", "C", "C", "C", "C", "Si", "Si", "Si", "Si", "Si", "Si", "Si", "Si", "Si", "C", "C", "C", "C", "C", "C", "C", "C", "C", "Si", "Si", "Si", "Si", "Si", "Si", "Si", "Si", "Si", "C", "C", "C", "C", "C", "C", "C", "C", "C", "Si", "Si", "Si", "Si", "Si", "Si", "Si", "Si", "Si", "C", "C", "C", "C", "C", "C", "C", "C", "C", "Si", "Si", "Si", "Si", "Si", "Si", "Si", "Si", "Si", "C", "C", "C", "C", "C", "C", "C", "C", "C", "Si", "Si", "Si", "Si", "Si", "Si", "Si", "Si", "Si", "C", "C", "C", "C", "C", "C", "C", "C", "C", "Si", "Si", "Si", "Si", "Si", "Si", "Si", "Si", "Si", "C", "C", "C", "C", "C", "C", "C", "C", "C", "Si", "Si", "Si", "Si", "Si", "Si", "Si", "Si", "Si", "Pt", "Pt", "Pt", "Pt", "Pt", "Pt", "Pt", "Pt", "Ga", "Ga", "Ga", "Ga", "Pt", "Pt", "Pt", "Ga", "Pt", "Ga", "Pt", "Pt", "Pt", "Pt", "Pt", "Pt", "Ga", "Ga", "Pt", "Pt", "Ga", "Ga", "Ga", "Ga", "Pt", "Pt", "Pt", "Pt", "Pt", "Pt", "Pt", "Pt", "Ga", "Ga", "Pt", "Pt", "Ga", "Ga", "Ga", "Ga", "Pt", "Pt"], "cartesian_positions_angstrom": [[-0.552, 1.504, -16.119], [0.194, 8.049, -15.627], [-2.424, 8.983, -15.468], [3.004, 7.694, -15.325], [1.31, 5.091, -15.235], [1.98, 12.176, -15.228], [-1.578, 6.302, -14.896], [4.078, 5.088, -14.883], [-0.381, 3.305, -14.429], [-0.915, 10.327, -13.76], [1.258, 7.116, -13.472], [3.313, 8.81, -13.25], [-3.646, 8.387, -13.161], [1.428, 2.803, -12.799], [-1.2, 7.944, -12.753], [-0.142, 5.236, -12.772], [4.736, 7.099, -12.632], [-2.935, 5.76, -12.729], [2.715, 5.185, -12.745], [0.664, 12.115, -12.568], [1.15, 9.355, -12.428], [4.633, 7.923, -10.404], [1.525, 2.662, -10.457], [-1.526, 7.992, -10.429], [-0.026, 5.34, -10.431], [3.055, 5.328, -10.439], [0.065, 10.725, -10.406], [1.465, 13.236, -10.408], [-3.042, 5.362, -10.378], [1.508, 8.089, -10.381], [-3.11, 8.856, -9.842], [-0.008, 3.549, -9.79], [1.519, 6.272, -9.825], [3.112, 8.883, -9.797], [3.074, 3.545, -9.797], [-0.03, 8.93, -9.731], [4.592, 6.175, -9.72], [-1.523, 6.238, -9.725], [1.582, 11.524, -9.658], [-0.004, 3.554, -7.894], [-3.09, 8.872, -7.911], [1.532, 6.243, -7.904], [3.09, 8.88, -7.88], [3.075, 3.55, -7.895], [4.608, 6.202, -7.853], [-1.534, 6.228, -7.856], [-0.01, 8.9, -7.851], [1.553, 11.54, -7.814], [1.536, 4.455, -7.279], [-0.002, 1.776, -7.257], [-1.534, 4.445, -7.246], [-1.559, 9.772, -7.254], [3.074, 7.107, -7.25], [0.003, 7.118, -7.241], [1.547, 9.757, -7.229], [-3.068, 7.116, -7.225], [4.609, 4.429, -7.229], [4.608, 4.437, -5.346], [0.002, 1.777, -5.36], [1.537, 4.446, -5.369], [1.542, 9.763, -5.343], [-3.072, 7.112, -5.343], [-1.548, 9.771, -5.357], [3.074, 7.105, -5.355], [-1.537, 4.441, -5.354], [0.002, 7.108, -5.351], [1.539, 11.544, -4.716], [-3.078, 8.884, -4.713], [3.069, 3.554, -4.72], [3.079, 8.878, -4.715], [-1.536, 6.217, -4.716], [-0.005, 8.884, -4.718], [4.614, 6.217, -4.721], [0.002, 3.554, -4.725], [1.538, 6.217, -4.721], [1.538, 11.543, -2.832], [-3.076, 8.879, -2.832], [3.076, 3.552, -2.832], [3.076, 8.879, -2.832], [-1.538, 6.215, -2.832], [0.0, 8.879, -2.832], [4.614, 6.215, -2.832], [0.0, 3.552, -2.832], [1.538, 6.215, -2.832], [-3.076, 5.327, -2.209], [-1.538, 7.991, -2.209], [0.0, 10.655, -2.209], [-1.538, 2.664, -2.209], [0.0, 5.327, -2.209], [1.538, 7.991, -2.209], [0.0, 0.0, -2.209], [1.538, 2.664, -2.209], [3.076, 5.327, -2.209], [-3.076, 5.327, -0.315], [-1.538, 7.991, -0.315], [0.0, 10.655, -0.315], [-1.538, 2.664, -0.315], [0.0, 5.327, -0.315], [1.538, 7.991, -0.315], [0.0, 0.0, -0.315], [1.538, 2.664, -0.315], [3.076, 5.327, -0.315], [1.538, 11.543, 0.315], [-3.076, 8.879, 0.315], [3.076, 3.552, 0.315], [3.076, 8.879, 0.315], [-1.538, 6.215, 0.315], [0.0, 8.879, 0.315], [4.614, 6.215, 0.315], [0.0, 3.552, 0.315], [1.538, 6.215, 0.315], [1.538, 11.543, 2.203], [-3.076, 8.879, 2.203], [3.076, 3.552, 2.203], [3.076, 8.879, 2.203], [-1.538, 6.215, 2.203], [0.0, 8.879, 2.203], [4.614, 6.215, 2.203], [0.0, 3.552, 2.203], [1.538, 6.215, 2.203], [4.614, 4.44, 2.826], [0.0, 1.776, 2.826], [1.538, 4.44, 2.826], [1.538, 9.767, 2.826], [-3.076, 7.103, 2.826], [-1.538, 9.767, 2.826], [3.076, 7.103, 2.826], [-1.538, 4.44, 2.826], [0.0, 7.103, 2.826], [4.621, 4.441, 4.721], [0.006, 1.777, 4.718], [1.546, 4.44, 4.719], [1.548, 9.768, 4.718], [-3.07, 7.104, 4.717], [-1.53, 9.768, 4.72], [3.087, 7.106, 4.719], [-1.529, 4.441, 4.716], [0.01, 7.104, 4.716], [1.545, 11.543, 5.355], [-3.07, 8.88, 5.352], [3.084, 3.553, 5.357], [3.089, 8.882, 5.354], [-1.529, 6.217, 5.343], [0.013, 8.881, 5.348], [4.624, 6.217, 5.358], [0.008, 3.552, 5.352], [1.552, 6.217, 5.35], [-1.521, 6.221, 7.222], [0.024, 8.885, 7.23], [1.563, 6.221, 7.233], [-3.066, 8.879, 7.236], [0.015, 3.555, 7.238], [3.1, 8.886, 7.242], [1.55, 11.543, 7.244], [3.093, 3.551, 7.244], [4.634, 6.219, 7.247], [-1.514, 7.998, 7.833], [0.021, 5.34, 7.844], [1.565, 7.994, 7.859], [-3.054, 5.34, 7.865], [1.551, 2.663, 7.863], [0.013, 10.653, 7.876], [3.101, 5.33, 7.876], [1.552, 13.313, 7.882], [-1.517, 2.666, 7.882], [-1.498, 7.993, 9.704], [0.028, 5.356, 9.725], [1.581, 8.001, 9.749], [-3.053, 5.354, 9.76], [1.543, 2.662, 9.752], [3.11, 5.329, 9.769], [0.016, 10.638, 9.779], [1.555, 13.295, 9.785], [-1.507, 2.688, 9.787], [-3.046, 8.859, 10.359], [0.024, 3.599, 10.368], [-1.497, 6.241, 10.379], [0.046, 8.857, 10.372], [3.111, 8.91, 10.378], [1.578, 6.225, 10.385], [3.08, 3.544, 10.392], [1.536, 11.515, 10.428], [4.655, 6.233, 10.436], [-2.93, 8.486, 12.201], [-1.426, 6.695, 12.235], [0.252, 3.858, 12.228], [2.983, 9.14, 12.23], [0.102, 8.623, 12.273], [2.727, 3.634, 12.24], [1.586, 5.94, 12.25], [1.451, 11.147, 12.328], [4.787, 6.278, 12.314], [-1.428, 2.924, 13.542], [-0.475, 10.398, 13.591], [1.362, 2.247, 13.654], [1.575, 13.028, 13.658], [1.859, 7.801, 13.731], [-2.763, 5.548, 13.834], [3.307, 5.303, 13.759], [-0.054, 5.724, 13.97], [1.456, 10.05, 15.275], [0.791, 3.834, 15.559], [-2.3, 9.113, 15.724], [3.508, 7.951, 15.883], [-0.307, 1.438, 15.892], [-0.073, 8.018, 15.818], [1.855, 5.984, 16.035], [-1.531, 5.958, 16.221], [-3.871, 6.876, 16.306], [4.178, 4.843, 16.259], [-0.25, 10.507, 17.097], [-0.932, 3.792, 17.39], [1.661, 2.666, 17.726], [2.512, 9.697, 17.647], [-1.86, 8.117, 18.08], [3.056, 7.045, 18.276], [-0.434, 1.312, 18.424], [0.656, 8.033, 18.34], [4.119, 4.556, 18.953], [-0.736, 5.866, 19.161], [-3.8, 6.647, 18.836], [1.544, 5.073, 18.495], [-2.343, 3.831, 19.795], [-1.714, 10.428, 19.897], [0.867, 10.214, 19.91], [0.309, 3.408, 20.1], [-0.927, 8.124, 20.76], [4.444, 6.785, 20.695], [1.756, 7.536, 20.727], [-3.642, 8.63, 20.487], [-2.773, 6.018, 21.155], [2.477, 4.932, 21.369], [0.58, 12.47, 21.459], [-0.041, 5.796, 21.698], [-0.623, 10.437, 22.327], [-1.464, 3.733, 22.278], [1.898, 9.566, 22.156], [1.262, 3.018, 22.368], [3.084, 6.806, 23.238], [-2.111, 8.034, 22.974], [0.59, 7.745, 23.441], [-0.349, 1.264, 23.126]]}}], "notes_on_the_results": {"notes": ["the search could add or remove atoms at the chemical potentials given, as if from a reservoir, and the interface energy includes what that gained; had the two crystals been their only source, with pure elements left over, the same cells would give 1.56 J/m², or less if those elements reacted in turn"]}, "run_times": ["structure search with the learned potential PET-MAD, 3 runs (187 to 242 atoms): 1,162 to 1,313 s each on 16 vCPUs (AMD EPYC).", "r²SCAN relaxation in our DFT code, 3 runs (187 to 242 atoms): 150 to 674 s each on 16 vCPUs (AMD EPYC, Intel Xeon).", "r²SCAN single point in our DFT code (187 atoms): 1,022 s on 16 vCPUs (AMD EPYC).", "r²SCAN single point in our DFT code, 2 runs (217 to 242 atoms): 390 to 427 s each on 16 vCPUs (AMD EPYC, Intel Xeon)."]}